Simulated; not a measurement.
{"formula": "Ba3Co2RuO9", "space_group": "Cm", "property": "a calculation that gave no result", "of": {"calculation": "piezoelectricity"}, "method": {"name": "piezoelectricity, for the crystal as relaxed in r²SCAN+U (U = 2.3 eV on Co)", "program": "dft"}, "notes": ["Perturbation theory here doesn't take r²SCAN+U with spin. So this calculation moves atoms for the vibrations and the Born charges, and takes the electronic permittivity from HSE06, or failing that from PBEsol. It also repeats the whole in PBEsol, for comparison.", "The remaining notes are on the crystal's structure and ground state.", "r²SCAN+U can choose the wrong magnetic order, or give one to a crystal that really has none.", "With a U, an order of the d orbitals can distort a crystal far more than it really does."], "caution": "The crystal's structure or ground state is in some doubt; see the notes after the results.", "structure": {"cell": {"a": 9.864, "b": 5.681, "c": 7.787, "beta": 114.71}, "sites": [["Ba", "2a", 0, 0, 0], ["Ba", "2a", 0.2104, 0, 0.6295], ["Ba", "2a", 0.4349, 0, 0.2996], ["Co", "2a", 0.7212, 0, 0.1603], ["Co", "2a", 0.8366, 0, 0.5038], ["Ru", "2a", 0.5985, 0, 0.7969], ["O", "2a", 0.5134, 0, 0.9864], ["O", "2a", 0.7202, 0, 0.6573], ["O", "2a", 0.9253, 0, 0.3304], ["O", "4b", 0.2055, 0.2819, 0.3276], ["O", "4b", 0.2375, 0.279, 0.9891], ["O", "4b", 0.4702, 0.2518, 0.6581]], "relaxed_in": "r²SCAN+U (U = 2.3 eV on Co)", "starting_structure": "a guess, made by putting other elements into another crystal's structure, and relaxing or resizing it with learned potentials"}, "ground_state": {"method": "r²SCAN+U", "program": "dft", "energy_above_hull_meV_per_atom": 10, "magnetic_order": "antiferromagnetic"}, "notes_on_the_results": {"notes": ["Under a small strain the magnetic atoms' orbitals changed their filling, so the response couldn't be followed.", "The remaining notes are on the crystal's structure and ground state.", "The crystal's structure is within 0.1 Å of space group R3m.", "The crystal's relaxation began in space group R3m with 15 atoms in the primitive cell, and didn't keep that symmetry.", "Against the structure on which the magnetic orders were first compared, the lowest one's relaxation shifts atoms by up to 0.06 Å.", "The crystal has moments on Ru, which has no U, and in our tests on such compounds the gap in r²SCAN+U was typically a third of HSE06's.", "The ground state leaves out spin–orbit coupling, which is strong on Ru, and can change or remove the moments, and with them the order and any gap."]}, "run_times": {"this_calculation": ["r²SCAN+U finite-difference Γ-point phonons with their ground state (30 atoms, 64 k-points, spin-polarised): 86 min on 16 vCPUs (AMD EPYC).", "r²SCAN+U single point with Berry-phase polarisation, 99 runs (30 atoms, spin-polarised): from 73 s (120 k-points) to 6.2 min (140 k-points) on 16 vCPUs, summing to 5.0 h.", "HSE06 single point (30 atoms, 24 k-points, spin-polarised): 62 min on 16 vCPUs (AMD EPYC).", "HSE06 DFPT permittivity and Born charges with their ground state (30 atoms, 24 k-points, further k-points of its own for the field's response, spin-polarised): 12 min on 32 vCPUs (AMD EPYC).", "Together these used 126 vCPU-hours."]}}